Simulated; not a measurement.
{"formula": "BaVOF5", "space_group": "Pbcm", "property": "relaxed structure and formation energy", "method": {"name": "r²SCAN", "program": "dft", "known_error": "On oxides and halides in our tests, it missed measured formation enthalpies by 0.07 eV per atom and volumes by 1% on average. Its competing phases and elements may have used one too. Put on one zero, their energies agreed within 0.13 meV per atom in nine of ten, but about one magnetic run in fifty ended in another state."}, "notes": ["A learned potential took the relaxation's first steps, and DFT finished it. No distortion of lower symmetry was looked for, except any that an order of spins or orbitals brings, so the crystal may be unstable against one.", "The hull is built from a list of measured and predicted phases of these elements, in the same method. Most of those were relaxed by a learned potential and then loosely by DFT, which in a few left the potential's cell as it was.", "In our tests the cohesive energies of 22 transition metals missed by 0.4 eV per atom on average, and a compound carries its elements' errors in proportion.", "A label such as F1 counts that element's sites, in the structure's order.", "The formation energy is relative to bcc Ba, bcc V, O₂ molecules and F₂ molecules.", "Our list of phases has no other structure of this formula, so none was compared.", "In our tests on thirteen oxides of pentavalent V, the gap in r²SCAN was from 13% narrower than the measured one to 30% wider, and more often wider."], "values": {"formation_energy_eV_per_atom": -3.453, "energy_above_hull_meV_per_atom": 0, "cohesive_energy_eV_per_atom": 5.2, "band_gap_eV": 3.32, "gap_is_direct": true, "least_direct_gap_eV": 3.32, "density_g_per_cm3": 4.15, "volume_Å3_per_atom": 14.96, "magnetic_order": "none", "dimensions_of_bonding": 3, "is_polar": false, "nearest_neighbours_Å": {"V–O": 1.57, "V–F": 1.84, "Ba–F": 2.56}, "neighbours": {"Ba": "10 F at 2.56 to 3.11 Å", "V": "1 O at 1.57 Å and 5 F (4 at 1.84 and 1 at 2.10 Å) [VOF₅ octahedron, uneven bonds, angles 80 to 100°]", "O": "1 V at 1.57 Å", "F1": "1 V at 2.10 Å and 2 Ba at 2.56 Å", "F2": "1 V at 1.84 Å and 2 Ba at 2.70 and 3.11 Å", "F3": "1 V at 1.84 Å and 2 Ba at 2.78 and 2.89 Å"}, "shortest_distances_of_other_pairs_Å": {"Ba–V": 3.7}, "lowest_mixture_of_other_formulas": [{"formula": "BaV2O2F8", "space_group": "P-1", "share_of_atoms": 0.812, "formation_energy_eV_per_atom": -3.273, "structure_is_by_analogy": true}, {"formula": "BaF2", "space_group": "Fm-3m", "share_of_atoms": 0.188, "formation_energy_eV_per_atom": -4.183, "structure_is_from": "the Materials Project"}], "energy_above_that_mixture_meV_per_atom": -9}, "structure": {"cell": {"a": 4.912, "b": 9.935, "c": 9.81}, "sites": [["Ba", "4c", -0.0149, 0.25, 0], ["V", "4d", 0.4073, 0.5506, 0.25], ["O", "4d", 0.3494, 0.9476, 0.25], ["F", "4d", 0.0769, 0.6843, 0.25], ["F", "8e", 0.1979, 0.0268, 0.6157], ["F", "8e", 0.4728, 0.1683, 0.1179]], "relaxed_in": "r²SCAN", "before_relaxation": {"source": "a guess, made by putting other elements into another crystal's structure, and relaxing or resizing it with learned potentials", "space_group": "Pbcm", "cell": {"a": 4.96, "b": 10.019, "c": 9.752}, "sites": [["Ba", "4c", 0.0124, 0.25, 0], ["V", "4d", 0.3913, 0.5565, 0.25], ["O", "4d", 0.3601, 0.955, 0.25], ["F", "4d", 0.0602, 0.6883, 0.25], ["F", "8e", 0.1837, 0.0226, 0.6153], ["F", "8e", 0.4929, 0.1738, 0.1157]]}}, "notes_on_the_results": {"notes": ["Through its 10 F, Ba shares faces with 2 V, edges with 4 Ba, and corners with 2 Ba and 4 V. Through its 1 O and 5 F, V shares faces with 2 Ba, and corners with 4 Ba.", "The relaxed crystal is itself among the listed phases, one built by analogy with a form of PbVOF₅.", "No moments survive from a start with parallel spins.", "The band gap is direct, at Γ. The conduction bands are as low at the zone-boundary point k = (0, 0.5, 0), to within 0.01 eV. Here k is in the reciprocal axes of the conventional cell."]}, "run_times": {"relaxation_and_ground_state": ["The learned potential PET-OMat, first guess at the structure, which DFT may not use (32 atoms): 9 s on 4 vCPUs (Intel Xeon).", "r²SCAN single point (32 atoms, 24 k-points, spin-polarised): 36 s on 4 vCPUs (AMD EPYC).", "r²SCAN single point (32 atoms, 90 k-points): 16 s on 16 vCPUs (AMD EPYC).", "r²SCAN relaxation (32 atoms, 24 k-points, 7 steps): 17 s on 16 vCPUs (AMD EPYC).", "r²SCAN single point with band energies, 2 runs (32 atoms, 24 k-points): 13 s (bands at 26 k-points) and 18 s (bands at 59 k-points) on 16 vCPUs (AMD EPYC).", "Together these used 20 vCPU-minutes."]}}